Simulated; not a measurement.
{"property": "capture of carriers at a defect's level", "host": "α-Al₂O₃", "formula": "Al2O3", "space_group": "R-3c", "defect": "Mg on a site of Al next to N on a site of O", "symbol": "Mg_Al–N_O", "level": "(0/-1)", "series": ["Capture at the levels of Mg_Al–N_O in α-Al₂O₃", "Capture at the (0/-1) level of Mg_Al in α-Al₂O₃, alone and with a neighbouring defect", "Capture at the (0/-1) level of N_O in α-Al₂O₃, alone and with a neighbouring defect"], "method": "Every value is calculated by DFT, and not measured, in our plane-wave PAW DFT code. Each is under its method's name: the screened hybrid HSE06; DD-r²SCAN, which is r²SCAN with a share of 1/ε∞ = 0.322 of unscreened exact exchange; the middle-range hybrid HISS; or plain r²SCAN, whose gap is too narrow. The cell has 190 sites, on r²SCAN's lattice, with one mean-value k-point and smooth cutoffs centred on 510 eV (HSE06 and HISS) and 540 eV (DD-r²SCAN and r²SCAN). Each charge's start came from a search of many sites, shapes and spins in r²SCAN and HSE06, on an earlier build. HSE06 relaxed those starts. To find two states that a downhill path joins, one charge's structure is then given the other charge and relaxed. Each method relaxed both states at those spins, and followed each along the line through the minima, with closed shells kept unpolarised. Lower electronic states were searched for at both minima's structures, and not at the other points. The points take a looser SCF tolerance than the default, which moved a test's energy by under 0.2 meV. Where the carrier leaves its orbital on the defect, the difference of the two curves is extended as a straight line. Levels have Kumagai and Oba's correction (Phys. Rev. B 89, 195205), and count from that method's own band edges. The ions beyond the cell are added, as a second vibration that a point charge displaces, to the relaxation energies, Huang–Rhys factors, light, barriers and cross-sections. Cross-sections follow Alkauskas, Yan and Van de Walle (Phys. Rev. B 90, 075202), on each method's anharmonic curves. All take HSE06's electron–phonon coupling with the bands within 26 meV of the edge, uncorrected for the cell's charge, and a point charge's Sommerfeld factor at HSE06's harmonic mean mass. That analysis is by our own code. There is no spin–orbit coupling, dispersion term, vibrational entropy or narrowing of the gap by vibrations.", "lab_check": {"result": "This kind missed most of the marks that were set before it was compared with measurements. Only its levels passed. The figures are HSE06's, mostly for Si, Ge and GaN, and no gate oxide or silicon nitride was checked.", "levels": "Passed in HSE06 and DD-r²SCAN, and missed in the other two. 55 of 57 were found, and missed by 0.13 eV on average (10% of the gap), and by up to 0.67. DD-r²SCAN's missed by 0.13, HISS's by 0.18 and r²SCAN's by 0.28. Differences within a host missed by 0.14 eV, which is 90% of their mean size, though those over 0.2 eV had the right sign in 93% of pairs. The only three in oxides (Ga₂O₃ and ZnO) were all about 0.4 eV too shallow (34 to 71% of their depth). HSE06's gaps of GaN and AlN are 8% too narrow, and the other hybrids' 5 to 16% too wide. Oxides' gaps may be further off.", "relaxation_energies": "Missed. 20 were too large by 0.17 eV on average (53% of the measured mean), as an offset and not a factor, and the other hybrids' were larger still. In GaN about 0.07 eV of that comes from how the measured ones are defined. Changes within a host were good to 28%, and those over 0.1 eV had the right sign in 96% of pairs. Ten phonon energies were 37% too low, largely as they leave out the ions beyond the cell.", "light": "Missed. All 16 energies were too low, by 0.45 eV on average (17%; DD-r²SCAN's missed by 12% and HISS's by 11%) and by up to 1.3 in ZnO, though changes over 0.2 eV within a host all had the right sign. Ten widths in GaN were within 11% on average, but their order was unreliable.", "cross_sections": "Missed badly. 30 of 44 got a value. The 16 that release under three times their relaxation energy were off by a median factor of 10, and by up to 10⁵. The other 14 were off by a median factor of about 6,000, and by up to 10¹⁰ or more, nearly all too low, as were all 7 at attractive centres.", "barriers": "Missed. The cross-sections' own had a value for only 11, which missed by 0.02 eV on average, or as much as their size. Of the 16 classical barriers on the curves, 8 were under 0.1 eV, and the rest were 0.12 to 2.3 eV. So a high barrier or a small cross-section here doesn't show that the real capture is slow."}, "known_error": "A random sample, of 69 levels of 25 defects, was repeated in HSE06 in a cell about twice as large, at one k-point. In gaps over 2 eV the levels moved by 0.3% of the gap on average, the relaxation energies by 1.5% of their mean and the barriers by 5% of theirs. In narrower gaps those were 1.3%, 7% and 27%, the last mostly in a few cases. Cross-sections typically moved under twofold, but at worst by over 10⁵ (in Ge). By the later, fuller set of those repeats, about one in nine distances between the minima, and one in seven Huang–Rhys factors, moved by 10% or more. Searching 26 crossings in all coordinates changed their barriers by about 20% of their mean, and lowered 5 by over 0.1 eV. In a small cell, VASP's HSE06 repeated 172 sums of the two relaxation energies to 0.3% of their mean in the wider gaps, and to 0.5% in the narrower. In one more it ended in another electronic state, and was 55% higher. A barrier that rests on an extended curve is rough. Searching 61 defects again, with three times the random moves, found a lower state at 7 of their 183 stable charges (4%).", "definitions": "Q is the mass-weighted distance along the straight line from the higher charge's minimum (x = 0) to the lower's (x = 1). A charge's relaxation energy is its energy at the other's structure above its own minimum. Its phonon energy is from the cell's curvature along Q about that minimum, and its Huang–Rhys factor counts the phonons in its relaxation. A barrier on the curves is the least classical energy at which the two states meet, with the carrier at its band's edge. Tunnelling or a crossing off the line can make a real activation energy far lower, and a repulsive centre's field adds to it. Marcus's is (released − λ)²/4λ, for the mean relaxation energy λ, where the two are within twofold. A capture is inverted if it releases more than the final charge's relaxation energy. Light's energies are vertical ones, between the level and that band's edge. They're given where they lie in the gap and both charges keep the carrier on the defect, and don't show that it glows. A width is at half height, for a Gaussian. It takes one vibration along the line for all those in the cell, and so is narrower than they would give wherever soft and stiff ones both take part. A cross-section is for direct capture by many phonons alone, into one final structure, and is the coefficient over √(3kT/m), with the density-of-states mass. It leaves out capture through excited or hydrogen-like states, other vibrations, Auger capture and light, so a real one can be far larger. The carrier is taken to be in its band, though many oxides trap holes by themselves. A host's atom between the sites, with an empty site beside it, has sometimes just swung aside by about 1 Å, with its bonds whole. A small v is a vacancy.", "band_gap_eV": {"HSE06": 8.11, "DD-r²SCAN": 10.15, "HISS": 9.45, "r²SCAN": 7.15}, "level_above_valence_band_eV": {"HSE06": 1.92, "DD-r²SCAN": 2.98, "HISS": 2.5, "r²SCAN": 1.21}, "distance_between_the_minima_u½Å": {"HSE06": 1.66, "DD-r²SCAN": 1.78, "HISS": 1.79, "r²SCAN": 1.5}, "longest_move_of_an_atom_Å": {"HSE06": 0.17, "DD-r²SCAN": 0.19, "HISS": 0.2, "r²SCAN": 0.15}, "part_of_each_relaxation_energy_from_ions_beyond_the_cell_eV": 0.39, "states": [{"charge": 0, "net_spin_μB": 2, "structure_in_HSE06": "One Mg lies on a 6-fold site of Al, with 5 O at 1.90 to 2.13 Å and 1 N at 2.30 Å. One N lies on a 4-fold site of O, with 3 Al at 1.91 to 2.26 Å and 1 Mg at 2.30 Å. Those two atoms are 2.30 Å apart.", "relaxation_is_a_rough_one_from_an_extended_curve_in": "r²SCAN", "relaxation_energy_eV": {"HSE06": 1.36, "DD-r²SCAN": 1.6, "HISS": 1.62, "r²SCAN": 1.11}, "phonon_energy_meV": {"HSE06": 55, "DD-r²SCAN": 57, "HISS": 57, "r²SCAN": 54}, "Huang_Rhys_factor": {"HSE06": 21.0, "DD-r²SCAN": 25.0, "HISS": 25.0, "r²SCAN": 17.0}}, {"charge": -1, "net_spin_μB": 1, "structure_in_HSE06": "One Mg lies on a 6-fold site of Al, with 5 O at 1.93 to 2.12 Å and 1 N at 2.18 Å. One N lies on a 4-fold site of O, with 3 Al at 1.86 to 1.96 Å and 1 Mg at 2.18 Å. Those two atoms are 2.18 Å apart.", "relaxation_energy_eV": {"HSE06": 1.62, "DD-r²SCAN": 1.81, "HISS": 1.82, "r²SCAN": 1.43}, "phonon_energy_meV": {"HSE06": 65, "DD-r²SCAN": 66, "HISS": 66, "r²SCAN": 65}, "Huang_Rhys_factor": {"HSE06": 23.0, "DD-r²SCAN": 25.0, "HISS": 25.0, "r²SCAN": 20.0}}], "electron_capture": {"reaction": "Mg_Al–N_O(0) + e⁻ → Mg_Al–N_O(-1)", "centre": "neutral", "energy_released_eV": {"HSE06": 6.19, "DD-r²SCAN": 7.17, "HISS": 6.94, "r²SCAN": 5.94}, "barrier_rests_on_an_extended_curve_in": "HSE06, DD-r²SCAN, HISS and r²SCAN", "barrier_on_the_curves_eV": {"HSE06": "over 2.5", "DD-r²SCAN": "over 2.5", "HISS": "over 2.5", "r²SCAN": "over 2.5"}, "Marcus's_barrier_eV": {"HSE06": "over 2.5", "DD-r²SCAN": "over 2.5", "HISS": "over 2.5", "r²SCAN": "over 2.5"}, "emitted_light_eV": {"HSE06": 4.57, "DD-r²SCAN": 5.36, "HISS": 5.12, "r²SCAN": 4.51}, "its_width_at_0_K_eV": {"HSE06": 0.81, "DD-r²SCAN": 0.84, "HISS": 0.84, "r²SCAN": 0.79}, "absorbed_light_that_frees_the_carrier_eV": {"HSE06": 7.55, "DD-r²SCAN": 8.77, "HISS": 8.57}, "doubts_on_the_cross_section": "In HSE06 the capture releases over three times its relaxation energy, where one vibration gives far too little, and other routes usually take over.", "direct_multiphonon_cross_section_at_300_K_cm²": {"HSE06": "under 1e-24", "DD-r²SCAN": "under 1e-24", "HISS": "under 1e-24", "r²SCAN": "under 1e-24"}, "in_HSE06": {"coupling_eV_per_u½Å": 0.023, "coupling_taken_at": "Mg_Al–N_O(-1)", "Sommerfeld_factor_at_300_K": 1.0}}, "hole_capture": {"reaction": "Mg_Al–N_O(-1) + h⁺ → Mg_Al–N_O(0)", "centre": "attractive", "energy_released_eV": {"HSE06": 1.92, "DD-r²SCAN": 2.98, "HISS": 2.5, "r²SCAN": 1.21}, "barrier_rests_on_an_extended_curve_in": "HSE06, DD-r²SCAN and r²SCAN", "barrier_on_the_curves_eV": {"HSE06": 0.08, "r²SCAN": 0.0}, "Marcus's_barrier_eV": {"HSE06": 0.03, "DD-r²SCAN": 0.24, "HISS": 0.09, "r²SCAN": 0.0}, "emitted_light_eV": {"HSE06": 0.56, "DD-r²SCAN": 1.38, "HISS": 0.88}, "its_width_at_0_K_eV": {"DD-r²SCAN": 0.74}, "absorbed_light_that_frees_the_carrier_eV": {"HSE06": 3.54, "DD-r²SCAN": 4.79, "HISS": 4.32, "r²SCAN": 2.64}, "doubts_on_the_cross_section": "An attractive centre often captures much faster through its hydrogen-like states. A value over 2.0e-14 cm² passes what s-wave scattering allows at 300 K, so it only shows that the capture is very fast.", "direct_multiphonon_cross_section_at_300_K_cm²": {"HSE06": 6.7e-15, "DD-r²SCAN": 2.7e-17, "HISS": 1.6e-15, "r²SCAN": 2.3e-14}, "its_range_among_the_hybrids_in_decades": 2.4, "in_HSE06": {"coupling_eV_per_u½Å": 0.016, "coupling_taken_at": "Mg_Al–N_O(0)", "Sommerfeld_factor_at_300_K": 15.0, "coefficient_at_300_K_cm³_per_s": 5.3e-08, "cross_section_cm²": {"150 K": 1.2e-14, "450 K": 5.2e-15}, "its_activation_energy_near_300_K_eV": -0.02}}, "agreement_between_methods": {"the_level_lies": {"in the gap's lower half": "HSE06, DD-r²SCAN, HISS and r²SCAN"}, "the_lower_barrier_on_the_curves_is": {"the hole's": "HSE06, DD-r²SCAN, HISS and r²SCAN"}, "the_electron's_capture_is": {"inverted": "HSE06, DD-r²SCAN, HISS and r²SCAN"}, "the_hole's_capture_is": {"inverted": "HSE06, DD-r²SCAN, HISS and r²SCAN"}, "range_of_λ_among_the_hybrids_as_percent_of_its_mean": 14}, "atoms_in_HSE06": {"orbital_that_takes_the_carrier": "By Löwdin's projections at x = 0.5 and one k-point, which can make like atoms differ, it has 64% on N1 (mostly p) and 7% on O4 (mostly p), and 1% on the half of the atoms that is furthest from the defect.", "bonds_and_near_distances_that_change_most_Å_from_0_to_-1": ["Al3–N1 2.257 → 1.957", "Mg1–N1 2.299 → 2.178", "Al1–O7 1.860 → 1.960", "Al3–O8 1.797 → 1.880", "Al2–O6 1.857 → 1.927", "O4–Al4 1.889 → 1.820"], "columns": "atom | place at x = 0, in Å from the defect's middle | move to x = 1, in Å | moments at x = 0 and 1, in μB | Bader charges likewise", "nearest_atoms": ["Mg1 | -0.43 -0.76 0.75 | -0.01 0.01 -0.07 | 0.04 0.03 | 1.74 1.74", "N1 | 0.43 0.76 -0.75 | -0.07 -0.14 -0.08 | 1.40 0.72 | -1.06 -1.71", "O1 | -1.40 -2.23 1.48 | 0.00 0.01 0.00 | 0.00 0.00 | -1.72 -1.72", "Al1 | -0.48 2.12 0.23 | 0.08 -0.09 -0.07 | 0.04 0.03 | 2.58 2.57", "Al2 | 2.12 0.62 -1.67 | -0.07 0.04 0.07 | 0.05 0.03 | 2.58 2.57", "O2 | 1.37 -0.84 1.44 | -0.01 -0.01 0.01 | 0.02 0.02 | -1.71 -1.71", "O3 | -1.17 0.88 1.50 | 0.00 -0.01 0.00 | 0.01 0.01 | -1.72 -1.72", "O4 | -1.83 -0.72 -0.78 | -0.09 -0.06 0.00 | 0.05 0.00 | -1.69 -1.72", "O5 | 0.38 -1.98 -0.80 | 0.00 -0.06 0.02 | 0.03 0.01 | -1.70 -1.72", "Al3 | -0.41 -0.84 -2.10 | 0.04 0.07 0.10 | 0.05 0.03 | 2.58 2.58", "Al4 | -2.74 -2.11 0.12 | -0.02 -0.01 0.00 | 0.00 0.00 | 2.59 2.59", "O6 | 3.49 0.62 -2.92 | -0.01 0.02 0.02 | 0.00 0.00 | -1.73 -1.73", "O7 | -1.15 3.35 1.46 | 0.03 -0.02 -0.02 | 0.00 0.00 | -1.73 -1.73", "O8 | -1.13 -2.26 -2.93 | 0.02 0.03 0.02 | 0.00 0.00 | -1.73 -1.73"]}, "curves_in_HSE06": {"columns": "x | Q in u½Å | the cell's energy in eV above its own minimum, of Mg_Al–N_O(0) | of Mg_Al–N_O(-1). Brackets mark a point that the curve leaves out, as one charge's electrons are changing their state there or before it, and a dash one that wasn't obtained.", "points": ["-1.57 | -2.60 | 2.605 | (7.262)", "-1.16 | -1.92 | 1.405 | 5.247", "-0.76 | -1.27 | 0.605 | 3.597", "-0.38 | -0.62 | 0.144 | 2.249", "0.00 | 0.00 | 0.000 | 1.228", "0.25 | 0.41 | 0.063 | 0.708", "0.50 | 0.83 | 0.248 | 0.323", "0.75 | 1.24 | 0.551 | 0.083", "1.00 | 1.66 | 0.962 | 0.000", "1.33 | 2.20 | (1.627) | 0.156", "1.63 | 2.71 | (2.280) | 0.623", "1.93 | 3.20 | – | 1.431", "2.22 | 3.68 | – | 2.641"]}, "host_crystal": {"primitive_cell_Å": ["-4.7596 0.0000 0.0000", "2.3798 -4.1219 0.0000", "-2.3798 1.3740 4.3321"], "supercell_matrix": [[-2, -3, -1], [0, 2, -1], [3, 0, -1]], "nearest_image_Å": 12.7, "means_over_directions_in_r²SCAN": {"optical_permittivity": 3.1, "static_permittivity": 10.1, "mean_longitudinal_optical_phonon_meV": 108}, "masses_of_one_band_and_valley_in_HSE06": {"electron": {"density_of_states": 0.38, "harmonic_mean": 0.38}, "hole": {"density_of_states": 2.1, "harmonic_mean": 0.9}}}, "run_times": ["HSE06 relaxation and search for lower electronic states in our DFT code, 3 runs (190 atoms): 21 to 23 s each on one H100.", "HSE06 in our DFT code: both charges' relaxations, the points of both curves, and the searches for lower electronic states (190 atoms): 204 s on one H100.", "HSE06 relaxation of the perfect supercell, and band edges in the primitive cell, in our DFT code (190 atoms): 22 s on one H200.", "HSE06 electron–phonon couplings with the band edges in our DFT code (190 atoms): 137 s on one H100.", "DD-r²SCAN in our DFT code: both charges' relaxations, the points of both curves, and the searches for lower electronic states (190 atoms): 317 s on one H100.", "DD-r²SCAN relaxation of the perfect supercell, and band edges in the primitive cell, in our DFT code (190 atoms): 14 s on one H200.", "HISS in our DFT code: both charges' relaxations, the points of both curves, and the searches for lower electronic states (190 atoms): 361 s on one H100.", "HISS relaxation of the perfect supercell, and band edges in the primitive cell, in our DFT code (190 atoms): 28 s on one H200.", "r²SCAN in our DFT code: both charges' relaxations, the points of both curves, and the searches for lower electronic states (190 atoms): 797 s on 32 vCPUs (Intel Xeon 6975P-C).", "r²SCAN relaxation of the perfect supercell, and band edges in the primitive cell, in our DFT code (190 atoms): 12 s on 32 vCPUs (AMD EPYC)."]}